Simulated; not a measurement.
{"formula": "InN", "space_group": "P6_3mc", "property": "a dopant's or impurity's charge states, levels and formation energy", "of": {"defect": "Bi on In's site"}, "series": ["Guests on In's site in InN (P6_3mc)", "Bi on In's site in different crystals"], "results": {"r²SCAN": {"method": {"name": "r²SCAN supercell at one k-point, searched from several starting structures in PBEsol, corrected for its size, and set against HSE06's band edges, with the energies of the states that are stable or nearly so from a larger supercell of 140 atoms at four k-points", "program": "VASP 6.6.1 for the supercells and the alignment of the band edges, and our DFT code for the host's permittivities, gap in HSE06 and competing phases, with our own scripts for the search, the relaxations and the size correction", "known_error": "As it's run here, against 16 measured levels of s and p elements on a site (12 in Si or Ge), this method was 0.09 eV off on average, or 7% of the gap (34% at worst), where guessing mid-gap is 31% off. That passed our mark. It gave no value for 2 more. For impurities of all sorts it missed our pass mark in Ge, since it lacked over a fifth of the levels and it often mistook the change from one guest to another: 29 levels were 24% of the gap off on average, and mostly too high. The tests of the method as it's run here weren't blind: the calculation, and our rules for which values count, were refined after results on those cases had been seen, though nothing was fitted to them. Formation energies were checked only for 8 interstitial 3d metals in Si, and were 0.43 eV (16%) from measured ones on average, and mostly too low.", "formation_energies": "They are VASP's, all lowered by 0.09 eV, which is our DFT code's difference from it on single points at a charge of +2, each with its own elements. That is because VASP's PAW files here are lighter."}, "values": {"host_band_gap_in_HSE06_eV": 0.68, "stable_charges": [2, 1], "further_charges_may_be_stable": true, "transition_levels": [{"charges": "+2/+1", "above_valence_band_eV": null, "below_conduction_band_eV": null}], "formation_energy_with_fermi_level_at_valence_band_top_eV": {"+2": 0.22, "+1": null}, "formation_energy_with_fermi_level_in_mid_gap_eV": 0.9, "growth_for_these_energies": {"chemical_potentials_from_elements_at_0_K_eV": {"Bi": -0.17, "In": 0.0}, "in_equilibrium_with": ["elemental In", "solid InBi from the Materials Project"]}}, "bader_charges": {"method": "Bader's partition of r²SCAN's density in our DFT code, on VASP's structures and spins, in units of e. They are usually much smaller than formal charges.", "by_the_cell's_charge": {"+2": {"guest": 1.86, "atom_that_it_replaces": 1.55, "nearest_neighbours": [{"element": "N", "count": 4, "mean_charge": -1.42, "in_the_perfect_crystal": -1.55}]}}}, "second_code": {"method": "Our DFT code repeated the stable states in r²SCAN as single points on VASP's structures and spins, with its own PAW files and its own energies of the elements. It then searched each for a lower electronic state, with the spin free and the atoms held. The structures, the band edges, any change in a larger supercell and any hydrogen-like estimate are taken from the first calculation, so those aren't checked.", "formation_energy_from_the_elements_in_mid_gap": {"VASP_eV": 0.81, "dft_eV": 0.72, "difference_as_percent": -11.3}, "search_by_charge": {"+2": "It found no state more than 0.05 eV lower."}}}, "HSE06": {"method": {"name": "HSE06 supercell at one k-point, with the atoms relaxed from where r²SCAN left them after a search in PBEsol, and corrected for its size, with r²SCAN's changes of energy in a larger supercell of 140 atoms at four k-points", "program": "Our DFT code, after the semilocal runs in VASP 6.6.1, with our own scripts for the search, the relaxations and the size correction", "known_error": "As it's run here, against 18 measured levels of s and p elements on a site (13 in Si or Ge), this method was 0.08 eV off on average, or 9% of the gap (36% at worst), and mostly too high, where guessing mid-gap is 32% off. That passed our mark. For impurities of all sorts it missed our pass mark in Ge, since it lacked over a fifth of the levels and it often mistook the change from one guest to another: 30 levels were 24% of the gap off on average, and mostly too high. The tests of the method as it's run here weren't blind: the calculation, and our rules for which values count, were refined after results on those cases had been seen, though nothing was fitted to them."}, "values": {"host_band_gap_eV": 0.68, "stable_charges": null, "transition_levels": [{"charges": "+2/+1", "above_valence_band_eV": null, "below_conduction_band_eV": null}, {"charges": "+1/0", "above_valence_band_eV": null, "below_conduction_band_eV": null}]}}, "DD-RSH-CAM": {"method": {"name": "DD-RSH-CAM supercell at one k-point, with the atoms relaxed from where r²SCAN left them after a search in PBEsol, and corrected for its size, with r²SCAN's changes of energy in a larger supercell of 140 atoms at four k-points", "program": "Our DFT code, after the semilocal runs in VASP 6.6.1, with our own scripts for the search, the relaxations and the size correction", "known_error": "As it's run here, against 16 measured levels of s and p elements on a site (13 in Si or Ge), this method was 0.10 eV off on average, or 10% of the gap (42% at worst), and mostly too high, where guessing mid-gap is 31% off. That passed our mark. It gave no value for 2 more. For impurities of all sorts it missed our pass mark in Ge, since it lacked over a fifth of the levels and it often mistook the change from one guest to another: 30 levels were 23% of the gap off on average, and mostly too high. The tests of the method as it's run here weren't blind: the calculation, and our rules for which values count, were refined after results on those cases had been seen, though nothing was fitted to them."}, "values": {"host_band_gap_eV": 0.68, "stable_charges": null, "transition_levels": [{"charges": "+2/+1", "above_valence_band_eV": null, "below_conduction_band_eV": null}, {"charges": "+1/0", "above_valence_band_eV": null, "below_conduction_band_eV": null}]}}}, "agreement": "This defect has settled charges or levels only in r²SCAN, so no other functional confirms them.", "formation_energy_from_the_elements_in_mid_gap": {"about": "The guest comes from its element at 0 K, and any atom that it replaces returns to its own, so no compound limits their chemical potentials. The Fermi level is in the middle of HSE06's gap, and each method has its own lowest charge there. The elements have r²SCAN's structures and magnetic orders in each method, but for weak moments and moves worth under 0.05 eV, and any change that r²SCAN found in a larger supercell is added in each. Unless it's noted otherwise, the r²SCAN and rev-vdW-DF2 values are VASP's, shifted by our DFT code's difference from it on single points in r²SCAN. The HSE06 value comes from the same code and supercells as its levels, with no dispersion forces. The rev-vdW-DF2 value comes from single points in VASP on r²SCAN's structures and spins, at each charge within 0.5 eV of the lowest in r²SCAN. HSE06's and rev-vdW-DF2's formation energies haven't been checked against measurements.", "r²SCAN": {"program": "VASP, shifted towards our DFT code", "charge": 2, "energy_eV": 0.72}, "HSE06": {"no_value": "It isn't settled in this method."}, "rev-vdW-DF2": {"program": "VASP, shifted towards our DFT code", "charge": 2, "energy_eV": 0.54}, "agreement": {"on_the_sign": "they agree", "spread_eV": 0.18, "spread_as_percent_of_the_mean_size": 29}}, "explaining_quantities": {"about": "These are for the first supercell, and the charges that came out stable, except those whose energy is only an estimate. Each functional relaxes from the last one's structure, and stops once it's predicted to gain under 8 meV more (16 in r²SCAN, after its first step), so distances may be a few hundredths of an Å off its own minimum, or still the last one's. One k-point can split bonds that should be equal, by as much as 6% for a soft centre in a narrow gap, and so a splitting of that size doesn't show a real distortion. A guest's move off its site may be false too. Orbitals are Kohn–Sham ones at the supercell's one k-point, which misses the band edges, and count from that functional's own valence-band top with no correction for the cell's charge, so they aren't transition levels. The nearest atoms needn't all be bonded.", "host_band_edges_on_r²SCAN's_structure_with_the_mean_potentials_aligned": {"r²SCAN": {"valence_band_top_eV": 0.0, "conduction_band_bottom_eV": 0.08}, "HSE06": {"valence_band_top_eV": -0.49, "conduction_band_bottom_eV": 0.19}}, "host_static_permittivity_in_HSE06_principal_values": [12.0, 12.0, 13.5], "r²SCAN": {"moments_and_shares": "within VASP's atomic spheres", "nearest_atoms_of_the_replaced_atom_Å": {"N": [2.16, 2.16, 2.16, 2.17]}, "by_charge": {"+2": {"nearest_atoms_Å": {"N": [2.15, 2.15, 2.16, 2.16]}, "guest_off_its_site_Å": 0.01, "largest_move_of_a_host_atom_Å": 0.07, "the_cell's_moment_μB": 0, "highest_filled_orbital": {"eV": -0.2, "percent_on_the_guest": 0}, "lowest_empty_orbital": {"eV": 0.79, "percent_on_the_guest": 13}}}}, "HSE06": {"moments_and_shares": "Hirshfeld's and Voronoi's, in our DFT code", "nearest_atoms_of_the_replaced_atom_Å": {"N": [2.16, 2.16, 2.16, 2.17]}, "by_charge": {"+2": {"is_settled": false, "nearest_atoms_Å": {"N": [2.12, 2.12, 2.12, 2.13]}, "guest_off_its_site_Å": 0.01, "largest_move_of_a_host_atom_Å": 0.07, "the_cell's_moment_μB": 0, "highest_filled_orbital": {"eV": -0.25, "percent_on_the_guest": 0}, "lowest_empty_orbital": {"eV": 1.55, "percent_on_the_guest": 9}}}}, "DD-RSH-CAM": {"moments_and_shares": "Hirshfeld's and Voronoi's, in our DFT code", "nearest_atoms_of_the_replaced_atom_Å": {"N": [2.16, 2.16, 2.16, 2.17]}, "by_charge": {"+2": {"is_settled": false, "nearest_atoms_Å": {"N": [2.12, 2.12, 2.12, 2.13]}, "guest_off_its_site_Å": 0.01, "largest_move_of_a_host_atom_Å": 0.07, "the_cell's_moment_μB": 0, "highest_filled_orbital": {"eV": -0.27, "percent_on_the_guest": 0}, "lowest_empty_orbital": {"eV": 1.8, "percent_on_the_guest": 7}}}}}, "structure": {"host": {"relaxed_in": "r²SCAN", "relaxed_by": "our DFT code", "cell": {"a": 3.547, "c": 5.722}, "sites": [["In", "2b", "1/3", "2/3", 0], ["N", "2b", "1/3", "2/3", 0.3794]], "starting_structure": "a measured one from the Crystallography Open Database"}, "defect_in_r²SCAN": {"supercell_vectors_Å": [[10.642, 0.0, 0.0], [5.321, 9.217, 0.0], [0.0, 0.0, 11.444]], "the_16_nearest_atoms_from_the_guest_by_charge_Å": {"+2": [["N", -1.77, -1.02, -0.69], ["N", -0.01, 2.04, -0.69], ["N", 1.76, -1.03, -0.69], ["N", -0.01, -0.01, 2.16], ["N", -0.01, -0.01, -3.53], ["In", 1.81, -1.06, 2.89], ["In", -0.01, 2.1, 2.89], ["In", -0.01, 2.05, -2.93], ["In", 1.77, -1.04, -2.93], ["In", -1.79, -1.04, -2.92], ["In", -1.83, -1.06, 2.89], ["In", 1.82, 3.1, 0.02], ["In", 3.59, 0.02, 0.02], ["In", -3.6, 0.03, 0.02], ["In", -1.83, 3.1, 0.02], ["In", -1.77, -3.13, 0.02]]}}}, "notes": {"on all the methods": ["Charges from +2 to 0 were calculated, in a supercell of 72 atoms whose images lie 10.6 Å apart. There, at one mean-value k-point, away from Γ, VASP relaxed 19 defect structures with PBEsol, and then, with r²SCAN, the best at each charge that the defect held. A relaxation stops, often at its first step in the second functional, once it is predicted to gain under 4 meV more in the first or 8 meV in the second (16 after its first step), and that gain is counted. One that runs out of steps may have up to 50 meV left. The size correction (after Kumagai and Oba) uses a static permittivity of 12.0 to 13.5 by axis, from our DFT code's perturbation theory with HSE06. That permittivity may not be converged. Of the structures in PBEsol, 8 began from random distortions, at charges of +2 and +1. Where PBEsol left other forms near the best there, the lowest few were relaxed in r²SCAN too. That stage found no clearly lower state that is counted.", "Spin–orbit coupling is left out, and could move a level in the 6p shell of Bi by half an eV or more, though hardly one in its 6s shell.", "Only the nearest neighbours are listed, so longer bonds may be left out.", "Every value leaves out spin–orbit coupling.", "The host was relaxed with its symmetry kept. On a coarser k-mesh that both codes took, VASP's gap with the supercell's PAW files differs from our DFT code's in HSE06 by −0.010 eV (−1.4%), and in DD-RSH-CAM by +0.002 eV (+0.3%).", "DD-RSH-CAM's share of exact exchange comes from the electronic permittivity in HSE06, since r²SCAN nearly closes the gap, and wasn't made self-consistent. Fitted to the screening in the random-phase approximation on r²SCAN's bands, its inverse range is 1.35 Å⁻¹.", "The search can still miss a lower structure. In 91 settled defects of a random sample, twelve further random starting structures at each charge that they held lowered the least energy at some Fermi level by over 0.1 eV in 11, in r²SCAN's first supercell. The median of those falls was 0.4 eV (17% of the gap), and the largest 1.9 eV. Counting unstable charges too, 27 of 424 states fell by over 0.1 eV. This record's values include no such further random structures.", "To scale any error here, 0.1 eV is 15% of this crystal's gap in HSE06. The tests and other runs of ours that the methods' notes cite mostly used earlier builds of the programs."], "on r²SCAN": ["Aligned by the mean electrostatic potential, HSE06's valence-band top lies 0.49 eV below r²SCAN's, and its conduction-band bottom 0.11 eV above r²SCAN's, whose gap is 0.08 eV with the supercell's settings. Unless it is said below, a deep level stays put while those edges move, so its depth changes by that edge's shift.", "With r²SCAN, VASP also relaxed the states that are stable or nearly so in a larger supercell, of 140 atoms whose images lie 13.6 Å apart, and corrected them likewise. That changed their energies by −0.08 eV at +2 and −0.02 eV at +1. In that cell they and the perfect crystal were last relaxed with four k-points in place of one, which by itself changed their energies by up to 0.01 eV. The results include those changes, while the structures are the first cell's. Any other charge takes the change of the nearest one that was repeated. Counting from the valence-band top, the first cell alone gave (+2/+1) not settled; (+1/0) not settled.", "The level (+2/+1) isn't settled: at a charge of +1, no sure result came of the search for a distortion that traps its electron. It isn't known whether the defect can turn negative.", "At a charge of +2, it has 4 N at 2.16 Å, where In had 4 N at 2.16 Å.", "By these energies the crystal can't form from N₂ at 1000 K and 1 bar (−1.03 eV for N), so the growth that needs the least of that gas is taken, whether or not it is the best.", "These further numbers aren't settled. By r²SCAN's own states, at +2, +1 and 0, (+2/+1) lies 0.17 eV inside the conduction band, and (+1/0) lies 0.63 eV inside the conduction band.", "Whether a charge more negative than +1 is stable isn't known, since that turns on an energy that this method can't give.", "These numbers aren't settled, and are only for information. With the Fermi level at the valence-band top, the formation energy came out at 0.87 eV or less at a charge of +1 and 1.55 eV or less at 0. A bound isn't a run's energy, but that of the next charge with a weakly bound carrier added.", "The chemical potentials rest on energies at 0 K in r²SCAN, by our DFT code, of the elements, the host and any competing phases, each relaxed within its symmetry and searched for lower magnetic states in small cells. Those phases were picked from lists of known and predicted crystals by earlier calculations and learned potentials' estimates, so one may have been missed. Unmeasured cells that seem to be only the host with a little of the guest weren't counted."], "on HSE06": ["Our DFT code then relaxed the perfect cell and three of the defect's structures in HSE06, on the same lattice. The perfect cell's atoms hardly moved. The valence-band top and the gap of 0.68 eV are HSE06's by our DFT code for the crystal's own cell, whose atoms were relaxed likewise, but on a k-mesh and with its symmetry kept. That hardly changed the gap.", "At each structure's end our DFT code searched for a lower electronic state, with the net spin free. The atoms were held in that search, so it can miss a state that is lower only once they have moved. For the states that count it found none more than 0.03 eV lower.", "With r²SCAN, VASP also relaxed the states that are stable or nearly so in a larger supercell, of 140 atoms whose images lie 13.6 Å apart, and corrected them likewise. That changed their energies by −0.08 eV at +2 and −0.02 eV at +1. In that cell they and the perfect crystal were last relaxed with four k-points in place of one, which by itself changed their energies by up to 0.01 eV. HSE06 wasn't run in that cell, and its energies at those charges are given the same changes. Any other charge takes the change of the nearest one that was repeated.", "As the Fermi level rises through the gap, the defect's charge seems to go from +2 to +1, then 0. (+2/+1) isn't settled: at a charge of +1, no sure result came of the search for a distortion that traps its electron. (+1/0) isn't settled: at a charge of +1, no sure result came of the search for a distortion that traps its electron. It isn't known whether the defect can turn negative.", "Counting from the valence-band top, the study from r²SCAN's energies, in the same gap, has (+2/+1) not settled; (+1/0) not settled. Not all of that study's levels are settled.", "At a charge of +2, it has 4 N at 2.12 Å, where In had 4 N at 2.16 Å.", "The defect's own relaxation in HSE06 gained 0.03 eV at +2, 0.00 eV at +1 and 0.01 eV at 0.", "These further numbers aren't settled. By HSE06's own states, at +2, +1 and 0, (+2/+1) lies 0.25 eV inside the conduction band, and (+1/0) lies 0.64 eV inside the conduction band."], "on DD-RSH-CAM": ["Our DFT code then relaxed the perfect cell and three of the defect's structures in DD-RSH-CAM, on the same lattice. The perfect cell's atoms hardly moved. The valence-band top and the gap of 0.68 eV are DD-RSH-CAM's by our DFT code for the crystal's own cell, whose atoms were relaxed likewise, but on a k-mesh and with its symmetry kept. That hardly changed the gap. DD-RSH-CAM's share of exact exchange falls from 100% at short range to 14% at long range, which is the inverse of the crystal's electronic permittivity, and is half way between at 0.4 Å.", "At each structure's end our DFT code searched for a lower electronic state, with the net spin free. The atoms were held in that search, so it can miss a state that is lower only once they have moved. For the states that count it found none more than 0.03 eV lower.", "With r²SCAN, VASP also relaxed the states that are stable or nearly so in a larger supercell, of 140 atoms whose images lie 13.6 Å apart, and corrected them likewise. That changed their energies by −0.08 eV at +2 and −0.02 eV at +1. In that cell they and the perfect crystal were last relaxed with four k-points in place of one, which by itself changed their energies by up to 0.01 eV. DD-RSH-CAM wasn't run in that cell, and its energies at those charges are given the same changes. Any other charge takes the change of the nearest one that was repeated.", "As the Fermi level rises through the gap, the defect's charge seems to go from +2 to +1, then 0. (+2/+1) isn't settled: at a charge of +1, no sure result came of the search for a distortion that traps its electron. (+1/0) isn't settled: at a charge of +1, no sure result came of the search for a distortion that traps its electron. It isn't known whether the defect can turn negative.", "Counting from the valence-band top, the study from r²SCAN's energies, in HSE06's gap of 0.7 eV, has (+2/+1) not settled; (+1/0) not settled. Not all of that study's levels are settled.", "At a charge of +2, it has 4 N at 2.12 Å, where In had 4 N at 2.16 Å.", "The defect's own relaxation in DD-RSH-CAM gained 0.03 eV at +2, 0.01 eV at +1 and 0.02 eV at 0.", "These further numbers aren't settled. By DD-RSH-CAM's own states, at +2, +1 and 0, (+2/+1) lies 0.44 eV inside the conduction band, and (+1/0) lies 0.82 eV inside the conduction band."]}, "run_times": ["HSE06 single point, with a search for lower states, in our DFT code (72 atoms): 283 s on 8 vCPUs (AMD EPYC).", "HSE06 relaxation, with a search for lower states, in our DFT code, 4 runs (72 atoms): 118 to 2,068 s each on 8 vCPUs (AMD EPYC, Intel Xeon).", "HSE06 band edges of the host in our DFT code (4 atoms): 7 s on 16 vCPUs (AMD EPYC).", "HSE06 relaxation of the host's own cell in our DFT code (4 atoms): 11 s on 8 vCPUs (AMD EPYC).", "DD-RSH-CAM single point, with a search for lower states, in our DFT code (72 atoms): 389 s on 8 vCPUs (AMD EPYC).", "DD-RSH-CAM relaxation, with a search for lower states, in our DFT code, 4 runs (72 atoms): 257 to 3,276 s each on 8 vCPUs (AMD EPYC, Intel Xeon).", "DD-RSH-CAM band edges of the host in our DFT code, 2 runs (4 atoms): 10 to 19 s each on 16 vCPUs (AMD EPYC, Intel Xeon).", "DD-RSH-CAM relaxation of the host's own cell in our DFT code (4 atoms): 12 s on 8 vCPUs (AMD EPYC).", "HSE06 single point of a reference in our DFT code, 2 runs (1 to 2 atoms): 24 to 55 s each on 8 vCPUs (AMD EPYC, Intel Xeon).", "r²SCAN single point, with a search for lower states, in our DFT code, 2 runs (72 atoms): 39 to 46 s each on 8 vCPUs (AMD EPYC).", "r²SCAN single point of a reference in our DFT code, 2 runs (1 to 2 atoms): 5 to 7 s each on 8 vCPUs (AMD EPYC)."]}